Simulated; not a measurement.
{"formula": "SnGeTe2", "space_group": "Pm", "property": "orbital make-up of the electronic states", "method": {"name": "r²SCAN+rVV10, with Löwdin's projections of the states", "program": "our DFT code", "known_error": "In our tests on 61 crystals, our DFT code and VASP agreed within 0.05 eV on a centre and 1 point on a share nine times in ten, but another choice of orbitals often changes a share by 10 to 60% of itself, and typically moves a centre by 0.1 eV, or by 0.3 for an early metal's d and 0.7 for a metal's p."}, "notes": ["Our DFT code projects the states on free atoms' orbitals, made orthogonal by Löwdin's method, and our own script averages over energy, so counts and shares are approximate.", "A shell's centre is the mean energy of the middle 80% of its filled states, over all its element's atoms, and its marks are the means around their 10% and 90% points. Its count includes its share of the bonds, so a formally empty shell has one too.", "Energies are from the valence-band top, and states are counted down to −17 eV. A shell may have gaps between its marks, so its centre is a mean and needn't be a level. Weight in a distant band can pull a mark far out, and the centre too.", "The shares of the highest filled and the lowest empty state are means over any states that are degenerate with them. Those within 0.3 eV can differ, since a flatter band nearby can outweigh that state.", "The rest of the states lies in shells that aren't named, such as most elements' outer s, or in no orbital, as between the atoms.", "These states are calculated without spin–orbit coupling, which would split Sn 5p and Te 5p, and could mix or swap the make-up of the band edges.", "The remaining notes are on the crystal's structure and ground state.", "With spin–orbit coupling a gap in r²SCAN+rVV10 is usually too narrow, so it needn't be nearer the real one than the gap without."], "caution": "The crystal's structure or ground state is in some doubt; see the notes after the results.", "values": {"filled_shells": {"Sn 5s": {"electrons_per_atom": 1.8, "centre_eV": -6.58, "lower_mark_eV": -10.1, "upper_mark_eV": -1.2}, "Sn 5p": {"electrons_per_atom": 2.0, "centre_eV": null, "lower_mark_eV": null, "upper_mark_eV": -1.5}, "Ge 4s": {"electrons_per_atom": 1.9, "centre_eV": -7.85, "lower_mark_eV": -11.3, "upper_mark_eV": -2.0}, "Ge 4p": {"electrons_per_atom": 2.2, "centre_eV": -3.82, "lower_mark_eV": null, "upper_mark_eV": -1.6}, "Te 5s": {"electrons_per_atom": 1.8, "centre_eV": -11.83, "lower_mark_eV": -12.9, "upper_mark_eV": -7.4}, "Te 5p": {"electrons_per_atom": 4.2, "centre_eV": -3.4, "lower_mark_eV": -7.1, "upper_mark_eV": -1.3}}, "shares_within_0.3_eV_of_the_valence_band_top_percent": {"Te 5p": 37, "Sn 5s": 22, "Sn 5p": 18, "Ge 4p": 13, "Te 5s": 6, "Ge 4s": 1, "the rest": 3}, "shares_within_0.3_eV_of_the_conduction_band_bottom_percent": {"Sn 5p": 36, "Ge 4p": 36, "Te 5s": 14, "Te 5p": 7, "Ge 4s": 1, "Sn 5s": 1, "the rest": 4}, "shares_of_the_highest_filled_state_percent": {"Te 5p": 38, "Sn 5s": 25, "Ge 4p": 16, "Sn 5p": 9, "Te 5s": 8, "the rest": 4}, "shares_of_the_lowest_empty_state_percent": {"Sn 5p": 48, "Ge 4p": 25, "Te 5s": 22, "the rest": 4}}, "structure": {"cell": {"a": 4.478, "b": 4.32, "c": 6.234, "beta": 92.43}, "sites": [["Sn", "1a", 0, 0, 0], ["Ge", "1b", 0.4589, 0.5, 0.5198], ["Te", "1a", 0.0429, 0, 0.4858], ["Te", "1b", 0.5253, 0.5, 0.9706]], "relaxed_in": "r²SCAN+rVV10", "starting_structure": "an ordered model of a disordered alloy, made by putting other elements into a structure from the Materials Project or the Crystallography Open Database and relaxing it with the learned potential PET-OMat"}, "ground_state": {"method": "r²SCAN+rVV10", "program": "our DFT code", "energy_above_hull_meV_per_atom": 34, "magnetic_order": "none"}, "notes_on_the_results": {"notes": ["Part of Sn 5p lies far down, among the s bands, which pull its lower mark down to −11.5 eV, and can pull its centre too, which comes out at −4.34 eV, so neither is given as a value.", "Part of Ge 4p lies far down, among the s bands, which pull its lower mark down to −10.0 eV, so that isn't given as a value.", "The remaining notes are on the crystal's structure and ground state.", "In r²SCAN+rVV10, a gap as narrow as this crystal's is often half the real one, or less."]}, "run_times": {"this_property": ["Our DFT code, r²SCAN+rVV10 single point with density of states (4 atoms, 245 k-points, 1,521-point k-mesh for the density of states): 20 s on 16 vCPUs (AMD EPYC)."]}}